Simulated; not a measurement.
{"formula": "Sr3La(CN2)2F5", "space_group": "Cm", "property": "Bader charges", "method": {"name": "r²SCAN, with Bader's analysis of the density", "program": "our DFT code", "known_error": "In our tests on over 100 crystals, our DFT code's and VASP's mean charges of an element differed by 0.01 e in the median, and by about 0.3 e at most, in perchlorates, where our DFT code's match a calculation with all the electrons."}, "notes": ["A Bader charge is not an oxidation state: in a salt it's usually smaller, and in an alloy it also counts how the atoms share the space.", "Our own script averages the atoms' charges, and gives any maximum of the density on a bond between two like atoms of a non-metal or metalloid to those atoms.", "The remaining notes are on the crystal's structure and ground state.", "The gap in r²SCAN is typically 20 to 30% too narrow, by our tests."], "values": {"mean_charges_e": {"Sr": 1.68, "La": 2.28, "C": 1.69, "N": -1.63, "F": -0.84}, "mean_basin_volumes_Å3": {"Sr": 16.6, "La": 17.6, "C": 6.5, "N": 17.2, "F": 13.3}}, "structure": {"cell": {"a": 6.573, "b": 11.541, "c": 6.548, "beta": 119.81}, "sites": [["Sr", "2a", 0, 0, 0], ["Sr", "4b", 0.1735, 0.3418, 0.3314], ["La", "2a", 0.3319, 0, 0.6646], ["C", "4b", 0.1861, 0.2486, 0.8235], ["N", "4b", 0.1132, 0.3363, 0.7015], ["N", "4b", 0.2604, 0.1604, 0.9427], ["F", "2a", 0.4129, 0, 0.3367], ["F", "2a", 0.6592, 0, 0.0682], ["F", "2a", 0.924, 0, 0.5884], ["F", "4b", 0.061, 0.1383, 0.336]], "relaxed_in": "r²SCAN", "starting_structure": "a calculated one from the Materials Project"}, "ground_state": {"method": "r²SCAN", "program": "our DFT code", "energy_above_hull_meV_per_atom": 0, "magnetic_order": "none"}, "run_times": {"this_property": ["Our DFT code, r²SCAN single point with Bader charges (15 atoms, 192 k-points): 14 s on 16 vCPUs (AMD EPYC)."]}}